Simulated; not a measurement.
{"formula": "PuRhPdAu", "space_group": "Pmmm", "property": "relaxed structure and formation energy", "method": {"name": "r²SCAN", "program": "dft", "known_error": "On compounds of Pa to Cm in our tests, with or without rVV10, it missed over 50 measured formation enthalpies by 0.07 to 0.08 eV per atom and 147 volumes by 2.2% on average."}, "notes": ["A learned potential took the relaxation's first steps, and DFT finished it. No distortion of lower symmetry was looked for, except any that an order of spins or orbitals brings, so the crystal may be unstable against one.", "The values with spin–orbit coupling rest on a further run, with no atom moved and the spins started along c. All the others leave it out. With Pa to Cm we haven't tested the coupling's effect on the formation energy against measurement, and it can differ much between functionals and between programs.", "The hull is built from a list of measured and predicted phases of these elements, in the same method. Most of those were relaxed by a learned potential and then loosely by DFT, which in a few left the potential's cell as it was.", "In our tests the cohesive energies of 22 transition metals missed by 0.4 eV per atom on average, and a compound carries its elements' errors in proportion.", "In our tests the cohesive energies of Th to Cm missed by up to 1 eV per atom.", "The density takes Pu's mass number as 244.", "The states at the Fermi level are averaged over about 0.1 eV.", "Our list of phases has no other structure of this formula, so none was compared.", "A partly filled 5f shell has several states in r²SCAN, and a calculation can end in one that is up to 0.1 eV per atom above the lowest, with another gap and another ranking of the magnetic orders. In our tests, r²SCAN's volumes for metals with moments on plutonium ran from 6% too small to 10% too large.", "The moments on plutonium are the spins alone, without the orbital moment, which opposes the spin and is usually as large or larger. The real moments on plutonium, and their order, may be quite different, and in many such metals they vanish. With five 5f electrons plutonium's real moment is about 1 μB at most, and with six it is zero, so a larger spin here doesn't mean a larger real moment.", "Plutonium has no stable isotope, so this crystal is radioactive.", "DFT can miss strong correlation in the 5f bands of plutonium, so the real states at the Fermi level may be quite different.", "r²SCAN can give a metal moments that are too large, or that the real one lacks, and can choose the wrong order."], "values": {"formation_energy_eV_per_atom": -0.625, "energy_above_hull_meV_per_atom": 0, "cohesive_energy_eV_per_atom": 4.68, "band_gap_eV": 0.0, "states_at_fermi_level_per_eV_per_atom": 0.45, "unenhanced_sommerfeld_coefficient_mJ_per_K2_per_mol_of_atoms": 1.06, "density_g_per_cm3": 15.12, "volume_Å3_per_atom": 17.85, "magnetic_order": "antiferromagnetic", "kind_of_order_is_decided_in_this_method": true, "net_moment_μB_per_formula_unit": 0.0, "formation_energy_with_spin_orbit_eV_per_atom": -0.662, "band_gap_with_spin_orbit_eV": 0.0, "states_at_fermi_level_with_spin_orbit_per_eV_per_atom": 0.34, "dimensions_of_bonding": 3, "is_polar": false, "nearest_neighbours_Å": {"Pd–Au": 2.84, "Pu–Rh": 2.84}, "neighbours": {"Pu": "4 Rh at 2.84 Å, 4 Pd at 2.95 Å and 4 Au at 3.04 Å [cuboctahedron]", "Rh": "4 Pu at 2.84 Å, 4 Au at 2.95 Å and 4 Pd at 3.04 Å [cuboctahedron]", "Pd": "4 Au at 2.84 Å, 4 Pu at 2.95 Å and 4 Rh at 3.04 Å [cuboctahedron]", "Au": "4 Pd at 2.84 Å, 4 Rh at 2.95 Å and 4 Pu at 3.04 Å [cuboctahedron]"}, "shortest_distances_of_other_pairs_Å": {"Pu–Pu": 3.87, "Rh–Rh": 3.87, "Pd–Pd": 3.87, "Au–Au": 3.87}, "lowest_mixture_of_other_formulas": [{"formula": "PuRh2Au", "space_group": "P4/mmm", "share_of_atoms": 0.4, "formation_energy_eV_per_atom": -0.533, "structure_is_from": "Alexandria"}, {"formula": "Pu2RhPd5", "space_group": "Pbam", "share_of_atoms": 0.4, "formation_energy_eV_per_atom": -0.688, "structure_is_from": "Alexandria"}, {"formula": "PuAu3", "space_group": "Pmmn", "share_of_atoms": 0.2, "formation_energy_eV_per_atom": -0.55, "structure_is_by_analogy": true}], "energy_above_that_mixture_meV_per_atom": -27}, "structure": {"cell": {"a": 3.87, "b": 4.152, "c": 4.443}, "sites": [["Pu", "1a", 0, 0, 0], ["Rh", "1f", 0.5, 0.5, 0], ["Pd", "1d", 0.5, 0, 0.5], ["Au", "1g", 0, 0.5, 0.5]], "relaxed_in": "r²SCAN", "before_relaxation": {"source": "a calculated one from the Alexandria database", "space_group": "Pmmm", "cell": {"a": 3.888, "b": 4.17, "c": 4.471}, "sites": [["Pu", "1a", 0, 0, 0], ["Rh", "1f", 0.5, 0.5, 0], ["Pd", "1d", 0.5, 0, 0.5], ["Au", "1g", 0, 0.5, 0.5]]}}, "notes_on_the_results": {"notes": ["The formation energy is relative to distorted δ-Pu (not its usual form, antiferromagnetic in r²SCAN, unlike the real metal), fcc Rh, fcc Pd (ferromagnetic in r²SCAN, unlike the real metal; the moments lower that metal by about 10 meV per Pd atom) and fcc Au."]}, "run_times": {"relaxation_and_ground_state": ["The learned potential PET-OMat, first guess at the structure, which DFT may not use (4 atoms): 10 s on 4 vCPUs (Intel Xeon).", "r²SCAN single point, 9 runs (spin-polarised): from 7 s (4 atoms, 128 k-points) to 2.2 min (8 atoms, 216 k-points, light settings) on 4 vCPUs, summing to 13 min.", "r²SCAN single point (8 atoms, 576 k-points, spin-polarised): 49 s on 16 vCPUs (Intel Xeon).", "r²SCAN relaxation, 3 runs (spin-polarised): from 66 s (4 atoms, 504 k-points, 5 steps) to 4.1 min (4 atoms, 2,904 k-points, 4 steps) on 16 vCPUs (Intel Xeon), summing to 6.5 min.", "r²SCAN single point with band energies (8 atoms, 576 k-points, bands at 275 k-points, spin-polarised): 57 s on 16 vCPUs (Intel Xeon).", "r²SCAN single point with density of states (8 atoms, 128 k-points, 1,024-point k-mesh for the density of states, spin-polarised): 18 s on 16 vCPUs (Intel Xeon).", "r²SCAN+SOC single point with density of states (8 atoms, 128 k-points, 1,024-point k-mesh for the density of states): 7.0 min on 16 vCPUs (Intel Xeon).", "Together these used 5.1 vCPU-hours."]}}